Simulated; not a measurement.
{"formula": "C6H6O3", "space_group": "P-1", "property": "band gap", "method": {"name": "HSE06, without phonons or spin–orbit coupling, but for the values that name the coupling", "program": "dft", "known_error": ""}, "notes": ["HSE06's band edges were sought on its k-mesh, at points where the ground state's bands lie at or near their edges, and where its own levels pointed to a narrower gap. So a place that symmetry doesn't fix is usually taken from those bands, and is only rough.", "Coordinates of k are in the reciprocal axes of the conventional cell."], "structure": {"cell": {"a": 5.402, "b": 6.818, "c": 7.575, "alpha": 104.24, "beta": 100.33, "gamma": 98.37}, "sites": [["C", "2i", 0.072, 0.2839, -0.0005], ["C", "2i", 0.1175, 0.7914, 0.704], ["C", "2i", 0.1218, 0.3258, 0.3323], ["C", "2i", 0.1677, 0.8255, 0.0229], ["C", "2i", 0.2311, 0.3753, 0.1863], ["C", "2i", 0.2497, 0.8547, 0.5661], ["H", "2i", 0.1274, 0.7942, 0.4264], ["H", "2i", 0.2318, 0.3848, 0.4757], ["H", "2i", 0.3025, 0.8937, 0.1557], ["H", "2i", 0.2973, 1.0234, 0.6021], ["H", "2i", 0.325, 0.3999, 0.8788], ["H", "2i", 0.4279, 0.7962, 0.5681], ["O", "2i", 0.1568, 0.3049, 0.8485], ["O", "2i", 0.2618, 0.8636, 0.879], ["O", "2i", 0.4477, 0.4872, 0.2141]], "relaxed_in": "r²SCAN+rVV10", "starting_structure": "a measured one from the Crystallography Open Database"}, "values": {"band_gap_eV": 3.83, "gap_type": "indirect", "valence_top_at": "zone-boundary point k = (0, 0.5, −0.5)", "conduction_bottom_at": "near k = (0.5, −0.5, 0.1)", "least_direct_gap_eV": 4.07, "least_direct_gap_at": "near k = (0.5, −0.5, 0.1)", "band_gap_with_spin_orbit_eV": 3.83}, "ground_state": {"method": "r²SCAN+rVV10", "program": "dft", "energy_above_hull_meV_per_atom": 260, "band_gap_eV": 2.97, "magnetic_order": "none"}, "notes_on_the_results": {"notes": ["Spin–orbit coupling doesn't change the gap in r²SCAN on this structure, and so is taken not to change HSE06's.", "The remaining notes are on the crystal's structure and ground state.", "Its volume ends 9% smaller and its cell's b ends 7% shorter than in the measured structure from which it began. The calculation leaves out thermal and zero-point expansion.", "Another structure of this formula, in space group P2_12_12_1, made of separate C₆H₆O₃ molecules whose atoms are bonded differently, lies 56 meV per atom below the crystal."]}, "run_times": {"this_property": ["HSE06 single point with band energies (30 atoms, 45 k-points, bands at 9 k-points): 47 s on 16 vCPUs (Intel Xeon).", "r²SCAN single point, 2 runs (30 atoms): 6 s (168 k-points) and 11 s (45 k-points) on 16 vCPUs.", "r²SCAN single point with band energies, 3 runs (30 atoms, 45 k-points): from 3 s (bands at 15 k-points) to 15 s (bands at 156 k-points) on 16 vCPUs, summing to 28 s.", "r²SCAN+SOC single point with band energies (30 atoms, 45 k-points, with a search for the band edges over many further k-points): 6 s on 16 vCPUs (AMD EPYC).", "Together these used 26 vCPU-minutes.", "Of these, the runs added for a study of the band edges with spin–orbit coupling (methods run: r²SCAN, r²SCAN+SOC) used 14 vCPU-minutes.", "A calculation may also rest on runs that weren't added for it."]}}